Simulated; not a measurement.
{"material": "amorphous Hf₆₀Mg₂₃Ti₁₂Si₅ oxide", "nominal_atomic_percent": {"Hf": 21.66, "Mg": 8.3, "O": 63.9, "Si": 1.81, "Ti": 4.33}, "how_its_cells_were_made": "The learned potential PET-MAD-S 1.6 cooled 6 melts of about 99 atoms (starting temperature 3700 to 4300 K) at 82 to 94 K/ps, with its pressure corrected to DFT's, to 45% of their starting temperature, and then to 300 K in a few ps. VASP, in r²SCAN+rVV10 without spin, then relaxed each glass's atoms and volume at 0 K. Springs kept the hot anions from pairing. So fast a quench leaves more disorder than a real glass has, and the composition may really crystallise or unmix.", "cell": "Number 1 of 6. One cell's values scatter about the glass's.", "atoms_in_the_cell": {"Hf": 22, "Mg": 8, "O": 64, "Si": 2, "Ti": 4}, "structure": {"method": "A learned potential's quench, last relaxed in r²SCAN+rVV10 by our DFT code.", "cubic_cell_side_angstrom": 10.541, "positions_angstrom": {"Hf": [[8.8, 6.0, 3.13], [6.7, 4.57, 0.18], [9.32, 2.94, 1.83], [9.92, 5.22, 10.09], [5.06, 5.64, 3.01], [10.43, 8.19, 1.14], [4.97, 4.44, 7.97], [6.55, 3.08, 4.67], [3.91, 10.38, 8.33], [8.83, 8.56, 8.37], [0.32, 6.52, 5.7], [6.74, 8.22, 1.13], [5.66, 7.65, 8.58], [4.64, 9.94, 3.24], [9.24, 1.21, 6.77], [8.62, 4.23, 7.32], [6.85, 6.44, 5.62], [6.4, 0.09, 6.33], [1.75, 4.29, 7.74], [1.45, 7.46, 8.72], [3.58, 7.61, 6.02], [0.48, 3.02, 4.64]], "Mg": [[1.47, 0.84, 1.83], [1.4, 10.28, 6.57], [7.78, 9.34, 3.85], [3.26, 8.81, 0.71], [7.03, 1.58, 9.19], [3.73, 2.92, 2.77], [10.28, 0.09, 4.13], [1.48, 2.48, 10.01]], "O": [[8.58, 7.67, 1.75], [0.97, 2.64, 8.12], [2.56, 2.41, 4.45], [2.79, 10.07, 2.35], [10.33, 7.04, 3.83], [0.02, 3.52, 0.38], [5.56, 1.09, 0.12], [2.92, 7.15, 10.18], [0.45, 1.02, 0.18], [6.27, 6.23, 1.46], [4.82, 3.94, 3.99], [5.0, 1.32, 2.75], [5.52, 0.88, 7.97], [8.67, 10.36, 5.22], [1.11, 4.6, 5.71], [4.88, 8.39, 1.97], [3.11, 1.15, 9.57], [5.31, 3.51, 1.26], [8.59, 2.44, 8.25], [7.56, 2.34, 3.08], [3.4, 3.81, 9.2], [1.31, 9.19, 10.11], [4.99, 6.8, 4.62], [5.06, 8.97, 7.03], [6.05, 9.69, 4.62], [3.01, 0.87, 6.68], [9.88, 4.21, 3.36], [2.17, 7.03, 4.68], [9.35, 9.6, 10.26], [7.24, 8.1, 9.77], [8.46, 4.84, 1.29], [0.2, 9.61, 2.5], [4.65, 9.01, 9.71], [0.08, 1.77, 2.95], [7.79, 2.33, 0.53], [3.29, 5.28, 2.07], [10.39, 7.86, 7.22], [7.04, 5.02, 3.91], [5.93, 3.25, 9.23], [10.31, 5.12, 7.92], [1.43, 5.39, 9.64], [5.02, 1.7, 5.36], [7.34, 1.81, 6.03], [0.83, 9.26, 5.0], [2.21, 6.41, 7.17], [8.87, 5.78, 5.72], [7.58, 7.46, 4.08], [2.52, 8.89, 7.58], [10.07, 7.3, 9.67], [7.0, 10.09, 2.06], [2.78, 2.43, 1.14], [3.41, 9.17, 4.64], [4.92, 6.37, 7.08], [1.89, 7.72, 1.84], [0.22, 6.11, 1.26], [5.52, 5.8, 9.45], [9.38, 3.1, 5.82], [6.62, 4.42, 6.52], [8.09, 4.97, 9.21], [0.41, 1.21, 5.64], [10.53, 10.45, 8.13], [7.9, 10.28, 7.77], [7.38, 7.52, 7.31], [3.56, 3.53, 6.67]], "Si": [[0.16, 10.35, 9.76], [3.51, 2.13, 5.78]], "Ti": [[6.51, 1.39, 1.67], [1.79, 8.62, 3.66], [2.14, 6.06, 0.91], [4.2, 2.46, 10.41]]}}, "density": {"method": "The volume that VASP's r²SCAN+rVV10 gave after the learned potential's quench.", "known_error": "It was 4% from the measured density (root mean square) in 45 oxide glasses and dense films.", "g_per_cm3": 7.65}, "thermal_conductivity": {"method": "Calculated by the harmonic theory of Allen and Feldman, in r²SCAN+rVV10 without spin, by our plane-wave PAW DFT code. That relaxed the cell's atoms again at its volume, to 0.003 eV/Å, and found its force constants by perturbation theory, at 500 eV and Γ. They were interpolated to 4×4×4 wavevectors, with the long-ranged forces of the Born charges. A mode's diffusivity sums its couplings to the others by the heat flux, and we gave that sum's delta function a Gaussian's standard deviation of 1.2 meV, which is four spacings of the lower half of the modes. The modes have Bose–Einstein statistics, and the structure is frozen at every temperature. Anharmonicity, the long free paths of sound waves, any electrons' heat and a film's interfaces are left out.", "known_error": "It usually reads low, and it failed its check on films. For about 55 bulk oxide glasses at room temperature, it gave a median 0.8 of the measured value, and 0.65 to 1.1 for eight in ten. About a quarter of those were measured as diffusivities, which we multiplied by our own heat capacities. For 19 oxide and nitride films the median was 0.8 too, but that range was 0.5 to 1.6, and it predicted the changes between one laboratory's films no better than assuming none. In–Zn and In–Ga–Zn oxides read 0.45 to 0.75, and no oxide of Hf or Zr could be checked. Other temperatures are nearly unchecked, and the cold values can be much lower still, as Si₃N₄'s was at 100 K.", "at_300_k_w_per_m_k": 0.853, "along_x_y_and_z_at_300_k_w_per_m_k": [0.856, 0.833, 0.868], "by_temperature_w_per_m_k": {"100 K": 0.395, "150 K": 0.563, "200 K": 0.692, "250 K": 0.786, "300 K": 0.853, "400 K": 0.936, "500 K": 0.982, "600 K": 1.01}}, "dielectric_response": {"method": "Perturbation theory in r²SCAN+rVV10 by our DFT code, on a shifted 2×2×2 mesh, with the ions' part from the harmonic modes at Γ. One soft mode can dominate that part in a cell.", "known_error": "These weren't themselves checked against measurements. In 356 oxide cells both constants were a median 2% above those of a method in VASP, whose static constant erred by about 25% against measured oxides. That one was 1.6 to 1.8 times too high for five of nine films with much La or Zr, and only 0.4 to 0.6 of the four highest measured constants, those of Nb₂O₅, SrTa₂O₆, LaLuO₃ and a bismuth borate.", "electronic_dielectric_constant": 4.16, "static_dielectric_constant": 17.6, "mean_born_charges_e": {"Hf": 4.87, "Mg": 2.2, "O": -2.34, "Si": 3.42, "Ti": 4.56}}, "run_times": ["r²SCAN+rVV10 relaxation, perturbation theory with a field and Allen–Feldman sums in our DFT code (100 atoms): 763 s on 16 vCPUs (AMD EPYC)."]}